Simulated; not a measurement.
{"formula": "La3Zn4Si4", "space_group": "Immm", "property": "relaxed structure and formation energy", "method": {"name": "r²SCAN", "program": "dft", "known_error": "On alloys and other crystals with few anions or none in our tests, it missed measured formation enthalpies by 0.05 eV per atom and volumes by 1.5% on average. Its competing phases and elements may have used any of our builds. Put on one zero, their energies agreed within 0.13 meV per atom in nine of ten, but about one magnetic run in fifty ended in another state."}, "notes": ["A learned potential took the relaxation's first steps, and DFT finished it. No distortion of lower symmetry was looked for, except any that an order of spins or orbitals brings, so the crystal may be unstable against one.", "The hull is built from a list of measured and predicted phases of these elements, in the same method. Most of those were relaxed by a learned potential and then loosely by DFT, which in a few left the potential's cell as it was.", "The states at the Fermi level are averaged over about 0.1 eV.", "A label such as La1 counts that element's sites, in the structure's order.", "The formation energy is relative to double hcp La, hcp Zn and diamond Si.", "Our list of phases has no other structure of this formula, so none was compared."], "values": {"formation_energy_eV_per_atom": -0.648, "energy_above_hull_meV_per_atom": 5, "cohesive_energy_eV_per_atom": 3.95, "band_gap_eV": 0.0, "states_at_fermi_level_per_eV_per_atom": 0.33, "unenhanced_sommerfeld_coefficient_mJ_per_K2_per_mol_of_atoms": 0.78, "density_g_per_cm3": 5.82, "volume_Å3_per_atom": 20.52, "magnetic_order": "none", "dimensions_of_bonding": 3, "is_polar": false, "nearest_neighbours_Å": {"Si–Si": 2.38, "Zn–Si": 2.41, "La–Zn": 3.2, "La–Si": 3.24}, "neighbours": {"La1": "4 Zn at 3.20 Å and 8 Si at 3.25 Å", "La2": "6 Si (4 at 3.24 and 2 at 3.26 Å) and 8 Zn (4 at 3.28, 2 at 3.29 and 2 at 3.35 Å)", "Zn1": "4 Si (2 at 2.54 and 2 at 2.57 Å), 4 Zn at 3.03 Å and 4 La (2 at 3.29 and 2 at 3.35 Å)", "Zn2": "3 Si at 2.41 Å and 6 La (2 at 3.20 and 4 at 3.28 Å)", "Si1": "1 Si at 2.38 Å, 2 Zn at 2.41 Å and 6 La (4 at 3.25 and 2 at 3.26 Å)", "Si2": "5 Zn (1 at 2.41, 2 at 2.54 and 2 at 2.57 Å) and 4 La at 3.24 Å"}, "lowest_mixture_of_other_formulas": [{"formula": "La3Zn2Si4", "space_group": "C2/m", "share_of_atoms": 0.66, "formation_energy_eV_per_atom": -0.773, "structure_is_from": "Alexandria"}, {"formula": "La2Zn6Si3", "space_group": "P-62m", "share_of_atoms": 0.258, "formation_energy_eV_per_atom": -0.476, "structure_is_by_analogy": true}, {"formula": "LaZn13", "space_group": "Fm-3c", "share_of_atoms": 0.082, "formation_energy_eV_per_atom": -0.249, "structure_is_from": "the Materials Project"}], "energy_above_that_mixture_meV_per_atom": 5}, "structure": {"cell": {"a": 4.226, "b": 4.336, "c": 24.64}, "sites": [["La", "2a", 0, 0, 0], ["La", "4j", 0.5, 0, 0.1469], ["Zn", "4i", 0, 0, 0.2495], ["Zn", "4j", 0.5, 0, 0.4047], ["Si", "4i", 0, 0, 0.4517], ["Si", "4j", 0.5, 0, 0.3067]], "relaxed_in": "r²SCAN", "before_relaxation": {"source": "a calculated one from the Open Quantum Materials Database", "space_group": "Immm", "cell": {"a": 4.234, "b": 4.296, "c": 24.8}, "sites": [["La", "2a", 0, 0, 0], ["La", "4j", 0.5, 0, 0.1465], ["Zn", "4i", 0, 0, 0.2495], ["Zn", "4j", 0.5, 0, 0.405], ["Si", "4i", 0, 0, 0.452], ["Si", "4j", 0.5, 0, 0.3074]]}}, "notes_on_the_results": {"notes": ["The relaxed crystal is itself among the listed phases, one from OQMD.", "No lower state came from starting with parallel spins."]}, "run_times": {"relaxation_and_ground_state": ["The learned potential PET-MAD, first guess at the structure, which DFT may not use (11 atoms): 13 s on 4 vCPUs (AMD EPYC).", "r²SCAN single point, 5 runs (11 atoms): from 10 s (144 k-points, light settings) to 23 s (400 k-points) on 4 vCPUs (AMD EPYC), summing to 86 s.", "r²SCAN relaxation (11 atoms, 200 k-points, 6 steps): 12 s on 16 vCPUs (AMD EPYC).", "r²SCAN single point with band energies (11 atoms, 200 k-points, bands at 174 k-points): 13 s on 16 vCPUs (AMD EPYC).", "Together these used 13 vCPU-minutes."]}}